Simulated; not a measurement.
{"formula": "Ba6Pd2Ag", "space_group": "P-31m", "property": "electric field gradients and quadrupole couplings", "method": {"name": "r²SCAN", "program": "our DFT code", "known_error": "In our tests on 74 crystals, 83 quadrupole couplings of various elements lay typically 10% from the measured ones, and within 25% four times in five, though small ones can be far off."}, "notes": ["The gradients are for atoms at rest. Vzz is the tensor's principal value of largest size. A coupling is the size of eQVzz/h, for the isotope's tabulated quadrupole moment Q (Stone, IAEA, INDC(NDS)-0833, 2021).", "The gradient at Pd is what is left of large parts that cancel. In our repeats of gradients over 0.3 × 10²¹ V/m² that passed our other checks, our DFT code's and VASP's sizes differed by over a quarter at 3 of 36 sites of Pd and 12 of 55 of Pt."], "caution": "Some of these results are doubtful; see the notes after them.", "values": {"sites": {"Ba": {"Vzz_1e21_V_per_m2": -6.11, "asymmetry": 0.9, "Vzz_axis": "towards a neighbouring Ag", "isotope": "137Ba", "quadrupole_coupling_size_MHz": 34.9, "highest_NQR_line_MHz": 19.7}, "Pd": {"Vzz_1e21_V_per_m2": -0.44, "asymmetry": 0.0, "isotope": "105Pd", "quadrupole_coupling_size_MHz": 7.03, "highest_NQR_line_MHz": 2.11}, "Ag": {"Vzz_1e21_V_per_m2": -0.21, "asymmetry": 0.0}}}, "structure": {"cell": {"a": 7.994, "c": 7.666}, "sites": [["Ba", "6k", 0.3435, 0, 0.2341], ["Pd", "2c", "1/3", "2/3", 0], ["Ag", "1b", 0, 0, 0.5]], "relaxed_in": "r²SCAN", "starting_structure": "a calculated one from the Alexandria database"}, "ground_state": {"method": "r²SCAN", "program": "our DFT code", "energy_above_hull_meV_per_atom": 17, "magnetic_order": "none"}, "notes_on_the_results": {"notes": ["At Pd and Ag, a coarser mesh of k-points may change the gradient by up to a quarter, or by 0.04 × 10²¹ V/m² where it is small.", "Where the asymmetry is near 1, Vzz's sign and axis say little."]}, "run_times": {"this_property": ["Our DFT code, r²SCAN single point with electric field gradients, 2 runs (9 atoms): 15 s (576 k-points) and 27 s (1,200 k-points) on 16 vCPUs (AMD EPYC)."]}}